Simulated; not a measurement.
{"formula": "Sb2S3", "space_group": "P2_1/c", "property": "dielectric response", "method": {"name": "r²SCAN perturbation theory for the field, and r²SCAN+rVV10 finite displacements for the vibrations, at 0 K", "program": "dft", "known_error": "In our tests against measurements, in r²SCAN, electronic permittivities of main-group and closed-shell compounds were typically 4% too high (65 crystals), and static ones under 20 were 4% off (85, mostly measured at room temperature)."}, "notes": ["The indices and the reflectance, at normal incidence, hold well below the gap and above the vibrations, and the polarisability is by Clausius and Mossotti's relation. A single permittivity is a mean over directions, and the single index and the reflectance follow from the mean electronic permittivity. The principal indices are listed lowest first, and the birefringence is their spread.", "Tensors have x along a and y in the plane of a and b, and a Born tensor is that of the atom at its site's listed position, with a row for each direction of the field. An element's sites are numbered in the structure's order.", "The listed frequencies are harmonic, at Γ and transverse, with each degenerate set given once. Stability away from Γ wasn't calculated.", "The values leave out spin–orbit coupling.", "The remaining notes are on the crystal's structure and ground state.", "The gap in r²SCAN+rVV10 is typically 20 to 30% too narrow, by our tests."], "caution": "The crystal's structure or ground state is in some doubt; see the notes after the results.", "structure": {"cell": {"a": 4.248, "b": 9.823, "c": 13.172, "beta": 108.32}, "sites": [["Sb", "4e", 0.1125, 0.1781, 0.4885], ["Sb", "4e", 0.3911, 0.1751, 0.7625], ["S", "4e", 0.0843, 0.6071, 0.6017], ["S", "4e", 0.3576, 0.1018, 0.348], ["S", "4e", 0.4101, 0.7072, 0.3767]], "relaxed_in": "r²SCAN+rVV10", "starting_structure": "a calculated one from the Open Quantum Materials Database"}, "values": {"static_permittivity": 14.5, "electronic_permittivity": 8.03, "ionic_permittivity": 6.52, "refractive_index": 2.83, "principal_refractive_indices": [2.532, 2.865, 3.075], "birefringence": 0.544, "reflectance_below_the_gap": 0.229, "electronic_polarisability_Å3_per_formula_unit": 21.8, "static_permittivity_tensor": [[16.5, 0, -1.3], [0, 7.7, 0], [-1.3, 0, 19.5]], "electronic_permittivity_tensor": [[8.25, 0, -0.23], [0, 6.41, 0], [-0.23, 0, 9.41]], "born_charges_e": [{"site": "Sb1", "mean": 3.11, "tensor": [[3.44, -0.28, -0.12], [-0.03, 1.76, 0.09], [0.47, 0.2, 4.14]]}, {"site": "Sb2", "mean": 3.22, "tensor": [[3.53, -0.53, -0.09], [-0.27, 2.07, 0.76], [-0.68, -0.08, 4.05]]}, {"site": "S1", "mean": -1.85, "tensor": [[-2.34, 0.29, -0.65], [0.11, -1.02, 0.55], [-0.39, 0.78, -2.18]]}, {"site": "S2", "mean": -2.2, "tensor": [[-2.26, -0.31, 0.85], [0.16, -1.85, 0.12], [0.54, 0.56, -2.49]]}, {"site": "S3", "mean": -2.28, "tensor": [[-2.37, -0.64, 0.01], [-0.29, -0.96, -0.27], [0.06, -0.04, -3.52]]}], "infrared_active_frequencies_cm-1": [40, 47, 61, 67, 76, 95, 100, 120, 129, 131, 135, 140, 147, 157, 167, 231, 264, 267, 272, 285, 295, 302, 305, 311, 321, 336, 341], "permittivity_that_each_adds": [0.06, 0.03, 0.11, 0.0, 0.02, 0.05, 0.0, 0.0, 1.24, 0.0, 0.42, 0.05, 1.47, 0.17, 0.0, 1.61, 0.0, 0.61, 0.07, 0.0, 0.16, 0.14, 0.07, 0.02, 0.04, 0.09, 0.06], "other_optical_frequencies_cm-1": [29, 30, 42, 49, 59, 66, 79, 81, 96, 101, 125, 131, 136, 137, 138, 152, 154, 169, 234, 267, 271, 271, 287, 297, 300, 314, 316, 327, 339, 350], "highest_polar_longitudinal_frequency_cm-1": 349}, "measured": ["Measured on Sb2S3 (orthorhombic, Pnma): electronic permittivity 7.2 (in the basal plane).", "Measured on Sb2S3 (Pnma): electronic permittivity 9.5 (along c, 320 K, infrared reflectance).", "Measured on Sb2S3 (Pnma): refractive index 3.308 (at 1550 nm, crystalline state, ellipsometry).", "Measured on Sb2S3 (amorphous): refractive index 2.943 (at 800 nm, ellipsometry).", "Measured on Sb2S3 (amorphous): refractive index 3.148 (at 633 nm, ellipsometry).", "Measured on Sb2S3 (stibnite, Pnma): size of the birefringence 0.75 (single crystal, at 589 nm, difference of two measured principal indices).", "Measured on Sb2S3 (stibnite, Pnma): size of the birefringence 0.61 (single crystal, at 610 nm, difference of two measured principal indices).", "Measured on Sb2S3 (stibnite, Pnma): size of the birefringence 0.22 (single crystal, at 656 nm, difference of two measured principal indices).", "Measured on Sb2S3 (Pnma): static permittivity 180 (along c).", "Measured on Sb2S3 (stibnite, Pnma): static permittivity 180 (along c, 298 K, at 1 kHz).", "Measured on Sb2S3 (stibnite, Pnma): static permittivity 15 (in the basal plane, 298 K, at 1 kHz)."], "ground_state": {"method": "r²SCAN+rVV10", "program": "dft", "energy_above_hull_meV_per_atom": 34, "magnetic_order": "none"}, "notes_on_the_results": {"notes": ["Light that passes straight through the layers has indices of 2.865 and 3.075, which differ by 0.210.", "For a field straight across the layers the static permittivity is 7.70. Of the 6.52 that the ions add to the mean permittivity, 1.61 comes from the vibration at 231 cm⁻¹ (kinetic energy 87% S and 13% Sb), 1.47 from that at 147 cm⁻¹ (85% S and 15% Sb) and 1.24 from that at 129 cm⁻¹ (83% S and 17% Sb). The lowest vibration that adds 0.1 or more is at 61 cm⁻¹ (75% Sb and 25% S), and adds 0.11. The polar vibrations' mean frequency, weighted by what each adds and taken over inverse squares, is 157 cm⁻¹. That leaves out those under 61 cm⁻¹, which together add only 0.09.", "The lowest optical vibration's kinetic energy is 76% Sb and 24% S, and the highest one's 79% S and 21% Sb.", "The structure's symmetry forbids piezoelectricity.", "The remaining notes are on the crystal's structure and ground state.", "The crystal lies 34 meV per atom above another structure of this formula, one from the Materials Project in space group Pnma, whose strongest bonds, judged by their lengths, form chains."]}, "run_times": {"this_property": ["r²SCAN+rVV10 finite-difference Γ-point phonons with their ground state (20 atoms, 32 k-points): 2.8 min on 16 vCPUs (AMD EPYC).", "r²SCAN DFPT permittivity and Born charges with their ground state (20 atoms, 32 k-points, further k-points of its own for the field's response): 79 s on 16 vCPUs (AMD EPYC).", "Together these used 66 vCPU-minutes."]}}